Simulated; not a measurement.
{"formula": "Rb2UCl6", "space_group": "C2/m", "property": "magnetic ground state among collinear orders", "method": {"name": "r²SCAN+U (U = 1 eV on uranium)", "program": "dft", "known_error": "On oxides and halides of Ce and uranium we have tested it on only two measured magnets, which are too few to give its error."}, "notes": ["The moments are spins alone, and a site's is that within a sphere whose radius is about 0.4 of its atom's shortest bond.", "The values with spin–orbit coupling rest on a further run, with no atom moved and the spins started along c. All the others leave it out. A small change in an actinide's spin doesn't show that the coupling matters little.", "The moments on uranium are the spins alone, without the orbital moment, which opposes the spin and is usually as large or larger. The real moments on uranium, and their order, may be quite different, or they may vanish.", "In our tests on UO₂, CeO₂ and CeF₃, the gap in r²SCAN+U was about 1 to 3 eV too narrow (against the measured gaps in Chen and Kaltsoyannis, J. Phys. Chem. C 126, 11426, 2022; Lukens et al., Chemical Science, 2023; and Itoh et al., Journal of Luminescence, 2009).", "With spin–orbit coupling a gap in r²SCAN+U is usually too narrow, so it needn't be nearer the real one than the gap without."], "caution": "Some of these results are doubtful; see the notes after them.", "values": {"magnetic_order": "ferromagnetic", "kind_of_order_is_decided_in_this_method": false, "net_moment_μB_per_formula_unit": 2.0, "magnetisation_T": 0.079, "site_moments_μB": {"U": 1.88}, "with_spin_orbit": {"sizes_of_spin_moments_μB": {"U": 1.77}, "net_spin_moment_μB_per_formula_unit": 1.9}, "without_it_on_the_same_k_points": {"sizes_of_spin_moments_μB": {"U": 1.88}, "net_spin_moment_μB_per_formula_unit": 2.0}, "list_of_orders": [{"order": "spins opposed in all of the U–U pairs at 7.35 Å, half at 7.42 Å and half at 7.50 Å", "energy_meV_per_magnetic_atom": -0.1}, {"order": "spins opposed in none of the U–U pairs at 7.35 Å, all at 7.42 Å and none at 7.50 Å", "energy_meV_per_magnetic_atom": -0.1}, {"order": "spins opposed in none of the U–U pairs at 7.35 Å, all at 7.42 Å and all at 7.50 Å", "energy_meV_per_magnetic_atom": -0.1}, {"order": "spins opposed in none of the U–U pairs at 7.35 Å, none at 7.42 Å and all at 7.50 Å", "energy_meV_per_magnetic_atom": -0.1}, {"order": "parallel spins", "energy_meV_per_magnetic_atom": 0}]}, "structure": {"cell": {"a": 12.886, "b": 7.355, "c": 7.649, "beta": 125.59}, "sites": [["Rb", "4i", 0.2416, 0, 0.7363], ["U", "2a", 0, 0, 0], ["Cl", "4i", 0.2464, 0, 0.1785], ["Cl", "8j", 0.0365, 0.2485, 0.2782]], "relaxed_in": "r²SCAN+U (U = 1 eV on uranium)", "starting_structure": "a calculated one, made by putting other elements into a structure from the Materials Project or the Crystallography Open Database and relaxing it with the learned potential PET-OMat"}, "ground_state": {"method": "r²SCAN+U", "program": "dft", "energy_above_hull_meV_per_atom": 0}, "notes_on_the_results": {"notes": ["By their coarse meshes of k-points, the list's energies can be several meV off.", "The magnetic order is undecided, since the lowest states are too close to rank with confidence. One of them has opposed spins and no net moment, and the values are for another. The spins lie 7.4 Å or more apart and hardly couple, so they would be paramagnetic at all but the lowest temperatures.", "This is the lowest state found from six collinear starts. The list's distances and energies, per U, are from rougher runs with fewer k-points, on the structure relaxed from parallel spins. With the full k-points, and relaxed only where that promised a gain, the best other state lies within 0.1 meV per U of it. The gap depends on the order: in r²SCAN+U and on the same k-points, another state, with opposed spins and no net moment, has a gap that is 0.09 eV wider. The list leaves out the state without moments, which lies at +1134.", "The electrons with a U may settle in several states, and this is the lowest that a search found in this cell."]}}